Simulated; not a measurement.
{"formula": "Sr4AlNbO8", "space_group": "P2_1/c", "property": "point defect", "of": {"defect": "Nb vacancy"}, "method": {"name": "DD-RSH-CAM supercell at one k-point, with the atoms held where r²SCAN left them after a search in PBEsol, and corrected for its size", "program": "VASP 6.6.1, with our DFT code for the band gap and the permittivities, and pydefect 0.10.1 for the correction"}, "notes": ["Charges from +3 to −5 were calculated, in a supercell of 112 atoms whose images lie 9.2 Å apart. There, at one mean-value k-point, away from Γ, VASP relaxed 88 defect structures with PBEsol, and then, with r²SCAN, the best at each charge that the defect held. A relaxation stops, often at its first step in the second functional, once it is predicted to gain under 4 meV more in the first or 8 meV in the second, and that gain is counted. One that runs out of steps may have up to 50 meV left. The size correction (after Kumagai and Oba) uses a static permittivity of 16 to 43 by axis.", "The exact exchange is cut off at 7.3 Å, the radius of a sphere of the supercell's volume, but the nearest images lie only 9.2 Å apart. A bond's or an ion's electrons spread over an Å or two, so they partly exchange with their own copies, which lowers the valence band, and can put a level in DD-RSH-CAM too high in the gap by perhaps 0.2 eV.", "The remaining notes are on the crystal's structure and ground state.", "In a wide-gap oxide of Ti, V, Nb, Ta, Mo or W, the gap in r²SCAN is typically 0 to 15% below the measured edge of absorption, by our tests."], "caution": "Some of these results are doubtful; see the notes after them.", "structure": {"cell": {"a": 7.175, "b": 5.821, "c": 19.715, "beta": 97.55}, "sites": [["Sr", "4e", 0.0019, 0.2499, 0.3651], ["Sr", "4e", 0.2115, 0.2205, 0.5463], ["Sr", "4e", 0.3611, 0.7162, 0.7906], ["Sr", "4e", 0.4738, 0.7516, 0.0966], ["Al", "4e", 0.2321, 0.7163, 0.4428], ["Nb", "4e", 0.1609, 0.2406, 0.7111], ["O", "4e", 0.0026, 0.5108, 0.7442], ["O", "4e", 0.049, 0.7099, 0.8747], ["O", "4e", 0.1604, 0.699, 0.0219], ["O", "4e", 0.2526, 0.0844, 0.9431], ["O", "4e", 0.2885, 0.0333, 0.1617], ["O", "4e", 0.2964, 0.5097, 0.1786], ["O", "4e", 0.3212, 0.2239, 0.2948], ["O", "4e", 0.439, 0.6589, 0.9216]], "relaxed_in": "r²SCAN", "starting_structure": "a calculated one from the Materials Project"}, "values": {"stable_charges": null, "transition_levels": null}, "ground_state": {"method": "r²SCAN", "program": "our DFT code", "energy_above_hull_meV_per_atom": 5, "magnetic_order": "none"}, "notes_on_the_results": {"notes": ["VASP then ran DD-RSH-CAM on nine of the defect's structures and on the perfect cell, with the atoms held. Those are the states that were stable in r²SCAN or might become so, and the hybrid hasn't tested any other charge. The valence-band top is the perfect cell's highest level, moved by r²SCAN's step from its k-point to the true top, and the gap of 6.2 eV is DD-RSH-CAM's by our DFT code. DD-RSH-CAM's share of exact exchange falls from 100% at short range to 28% at long range, which is the inverse of the crystal's electronic permittivity, and is half way between at 0.3 Å. Where a band edge is made of d levels whose shell isn't full, DD-RSH-CAM's gap can be far too wide: by 1 to 3 eV in the monoxides from MnO to NiO (Liu et al., 2020, J. Phys.: Condens. Matter 32, 015502). In our tests it is 0.7 eV too wide in TiO₂, whose shell is empty, and in LiCoO₂, whose cobalt has no moment, it is 6.5 eV where HSE06 gives 4.2.", "Its levels in DD-RSH-CAM aren't settled, since the exact exchange reaches too far for a supercell of this shape.", "Counting from the valence-band top, the study from r²SCAN's energies, in HSE06's gap of 4.6 eV, has (+3/+2) at 0.44 eV; (+2/+1) at 0.83 eV; (+1/0) at 1.01 eV; (0/−1) at 1.25 eV; (−1/−5) at 2.32 eV. That puts (+3/+2) 4.16 eV, (+2/+1) 3.77 eV, (+1/0) 3.59 eV, (0/−1) 3.35 eV and (−1/−5) 2.29 eV below HSE06's conduction-band bottom.", "These further numbers aren't settled. By DD-RSH-CAM's own states, at +3, +2, +1, 0, −1, −2, −3, −4 and −5, (+3/0) lies 2.04 eV above the valence-band top, (0/−1) lies 2.19 eV above the valence-band top and (−1/−5) lies 2.71 eV below the conduction-band bottom."], "on_the_method": {"known_error": "This sort of defect wasn't checked systematically, but donors' levels deeper than 0.1 eV were 0.4 eV from measured ones on average, and anion vacancies' 0.2 eV."}}, "run_times": {"this_property": ["Our DFT code, r²SCAN DFPT permittivity and Born charges with their ground state (56 atoms, 12 k-points, further k-points of its own for the field's response): 70 s on 16 vCPUs (AMD EPYC).", "Our DFT code, RPA@r²SCAN dielectric matrix at one q-point with its ground state (56 atoms, 2 k-points, 3,405 empty bands, 100 eV screening cutoff): 8.2 min on 16 vCPUs (AMD EPYC).", "Our DFT code, DD-RSH-CAM single point (56 atoms, 8 k-points): 4.1 min on 32 vCPUs (Intel Xeon).", "Our DFT code, DD-RSH-CAM's screened stand-in single point with band energies (56 atoms, 8 k-points, bands at 1 k-point): 4.6 min on 32 vCPUs (AMD EPYC).", "Our DFT code, r²SCAN single point (56 atoms, 12 k-points): 9 s on 16 vCPUs (AMD EPYC).", "Our DFT code, HSE06 single point with band energies (56 atoms, 8 k-points, bands at 1 k-point): 3.5 min on 32 vCPUs (Intel Xeon).", "Our DFT code, r²SCAN single point with band energies (56 atoms, 24 k-points, bands at 4 k-points): 17 s on 16 vCPUs (AMD EPYC).", "Our DFT code, r²SCAN DFPT Γ-point phonons, permittivity and Born charges with their ground state (56 atoms, 12 k-points, further k-points of its own for the field's response): 4.1 min on 16 vCPUs (AMD EPYC).", "pydefect, finite-size charge corrections, 97 runs: 2 to 5 s each on 4 vCPUs, summing to 4.7 min.", "Its runs, timed or not, include those on the perfect crystal, and the semilocal search for the defect's structures."]}}